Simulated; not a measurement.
{"formula": "Ba2Cu5F14", "space_group": "C2/c", "property": "vacancy", "of": {"defect": "Ba vacancy", "charge": 0}, "method": {"name": "r²SCAN supercell, relaxed in a fixed cell", "program": "dft", "known_error": "In 25 pure metals the vacancy's energy was 0.3 eV from the measured one on average and up to 1.1 eV off, and five vacancies other than O's in compounds with a gap were 0.2 to 1.1 eV too low; no alloy or metallic compound was checked, and of magnetic compounds only two oxides, whose O vacancies were 0.3 and 0.9 eV too high."}, "notes": ["It is in an antiferromagnetic supercell of 126 atoms that repeats every 10.4 Å.", "In the compound the chemical potential of Ba is at most its element's, and wherever it is lower, the vacancy costs less by as much.", "Only the neutral defect was calculated, though in a crystal with a gap a charged one may cost less.", "The remaining notes are on the crystal's structure and ground state.", "r²SCAN can choose the wrong magnetic order, or give one to a crystal that really has none."], "caution": "Some of these results are doubtful; see the notes after them.", "values": {"formation_energy_with_its_atom_put_in_its_element_eV": 10.93, "the_same_with_no_atom_moved_eV": 12.12, "element_as": "bcc Ba (space group Im-3m)", "change_of_net_moment_muB": null}, "structure": {"cell": {"a": 18.123, "b": 6.637, "c": 10.358, "beta": 117.19}, "sites": [["Ba", "8f", 0.1628, 0.1165, 0.1299], ["Cu", "4e", 0, 0.1471, 0.25], ["Cu", "8f", 0.0353, 0.3592, 0.6399], ["Cu", "8f", 0.1751, 0.3808, 0.4921], ["F", "8f", 0.0314, 0.0742, 0.6412], ["F", "8f", 0.0364, 0.3526, 0.1327], ["F", "8f", 0.0769, 0.3711, 0.8883], ["F", "8f", 0.1094, 0.1482, 0.3955], ["F", "8f", 0.1409, 0.3407, 0.6408], ["F", "8f", 0.2223, 0.3654, 0.3633], ["F", "8f", 0.2506, 0.4211, 0.1059]], "relaxed_in": "r²SCAN", "starting_structure": "a measured one from the Crystallography Open Database"}, "ground_state": {"method": "r²SCAN", "program": "dft", "energy_above_hull_meV_per_atom": 0, "magnetic_order": "antiferromagnetic"}, "notes_on_the_results": {"notes": ["Relaxing moves the nearest atoms: 9 F by 0.06 to 0.42 Å outwards. The only distance that shortens by 0.4 Å or more, to under 3.6 Å, is Ba–F, from 3.46 to 3.05 Å.", "It has a net moment of 1.26 μB. This cell's electrons don't divide between the spins in whole numbers, as a lone defect's would, so its moment is unsure. The crystal's gap in r²SCAN is 1.19 eV, and the vacancy leaves 2.0 holes in the valence band or near it. Further empty levels lie down to about 0.2 eV under the conduction band. Electrons or holes crowd the band of so small a cell, and an estimate of that, 0.05 eV, has been taken off the energy.", "Many real oxides, nitrides and halides trap a hole on one or two anions beside a cation's vacancy, and a functional without exact exchange tends to spread it. So such a vacancy's empty levels may lie much deeper in the gap, and nothing here shows that it is a shallow acceptor.", "A learned potential (PET-OMat) gave DFT its first guess, and found no other low minimum by pushing the atoms around this vacancy. From the undistorted crystal, DFT reached the same energy. Four further starting structures for DFT had a new bond between two of the vacancy's anions. Those gave no clearly lower form.", "The remaining notes are on the crystal's structure and ground state.", "Without a U, the gap in r²SCAN of a compound with moments on an open d shell can be several times too narrow."]}, "run_times": {"this_property": ["The learned potential PET-OMat, relaxations of a supercell with a vacancy (125 atoms, 1 defect position): 3.1 min on 16 vCPUs (AMD EPYC).", "r²SCAN relaxation in a fixed cell, 7 runs (4 k-points, spin-polarised): from 88 s (126 atoms, 6 steps) to 4.7 min (125 atoms, 12 steps) on 16 vCPUs (AMD EPYC), summing to 22 min.", "r²SCAN single point, 11 runs (spin-polarised): from 21 s (42 atoms, 12 k-points) to 3.2 min (125 atoms, 12 k-points) on 16 vCPUs (AMD EPYC), summing to 17 min.", "Together these used 11 vCPU-hours.", "Its runs, timed or not, include those on the perfect crystal, but not any shared ones behind its element's energy."]}}